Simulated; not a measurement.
{"formula": "Sc3Rh4As4", "space_group": "Immm", "property": "relaxed structure and formation energy", "method": {"name": "r²SCAN", "program": "dft", "known_error": "On compounds other than oxides and halides in our tests, it missed measured formation enthalpies by 0.06 eV per atom and volumes by 1.6% on average. Its competing phases and elements may have used any of our builds. Put on one zero, their energies agreed within 0.13 meV per atom in nine of ten, but about one magnetic run in fifty ended in another state."}, "notes": ["A learned potential took the relaxation's first steps, and DFT finished it. No distortion of lower symmetry was looked for, except any that an order of spins or orbitals brings, so the crystal may be unstable against one.", "The hull is built from a list of measured and predicted phases of these elements, in the same method. Most of those were relaxed by a learned potential and then loosely by DFT, which in a few left the potential's cell as it was.", "In our tests the cohesive energies of 22 transition metals missed by 0.4 eV per atom on average, and a compound carries its elements' errors in proportion.", "The states at the Fermi level are averaged over about 0.1 eV.", "A label such as Sc1 counts that element's sites, in the structure's order.", "The formation energy is relative to hcp Sc (ferromagnetic in r²SCAN, unlike the real metal; the moments lower that metal by about 40 meV per Sc atom), fcc Rh and black As (not its usual form).", "Our list of phases has no other structure of this formula, so none was compared."], "structure": {"cell": {"a": 3.93, "b": 6.972, "c": 13.192}, "sites": [["Sc", "2a", 0, 0, 0], ["Sc", "4j", 0.5, 0, 0.3767], ["Rh", "8l", 0, 0.2953, 0.3242], ["As", "4h", 0, 0.2022, 0.5], ["As", "4i", 0, 0, 0.2184]], "relaxed_in": "r²SCAN", "before_relaxation": {"source": "a calculated one from the Alexandria database", "space_group": "Immm", "cell": {"a": 3.952, "b": 7.023, "c": 13.29}, "sites": [["Sc", "2a", 0, 0, 0], ["Sc", "4j", 0.5, 0, 0.3771], ["Rh", "8l", 0, 0.295, 0.3247], ["As", "4h", 0, 0.2004, 0.5], ["As", "4i", 0, 0, 0.2183]]}}, "values": {"formation_energy_eV_per_atom": -1.062, "energy_above_hull_meV_per_atom": 47, "cohesive_energy_eV_per_atom": 5.18, "band_gap_eV": 0.0, "states_at_fermi_level_per_eV_per_atom": 0.39, "unenhanced_sommerfeld_coefficient_mJ_per_K2_per_mol_of_atoms": 0.92, "density_g_per_cm3": 7.77, "volume_Å3_per_atom": 16.43, "magnetic_order": "none", "dimensions_of_bonding": 3, "is_polar": false, "nearest_neighbours_Å": {"Rh–As": 2.41, "Sc–As": 2.86}, "neighbours": {"Sc1": "6 As (4 at 2.86 and 2 at 2.88 Å) and 8 Rh at 3.36 Å [ScAs₆ octahedron, angles 87 to 93°]", "Sc2": "6 As (2 at 2.87 and 4 at 2.91 Å), 6 Rh (4 at 2.93 and 2 at 3.01 Å) and 1 Sc at 3.25 Å [distorted ScAs₆ trigonal prism; 2 more As at 3.71 Å]", "Rh": "4 As (1 at 2.41 and 3 at 2.49 Å), 3 Rh (2 at 2.84 and 1 at 2.85 Å) and 5 Sc (2 at 2.93, 1 at 3.01 and 2 at 3.36 Å) [RhAs₄ tetrahedron, angles 104 to 112°]", "As1": "2 Rh at 2.41 Å (149° apart), 1 As at 2.82 Å and 6 Sc (2 at 2.86 and 4 at 2.91 Å)", "As2": "6 Rh at 2.49 Å and 3 Sc (2 at 2.87 and 1 at 2.88 Å)"}, "lowest_mixture_of_other_formulas": [{"formula": "Sc4Rh7As6", "space_group": "Im-3m", "share_of_atoms": 0.773, "formation_energy_eV_per_atom": -1.035, "structure_is_from": "Alexandria"}, {"formula": "ScRhAs", "space_group": "P-62m", "share_of_atoms": 0.136, "formation_energy_eV_per_atom": -1.21, "structure_is_from": "OQMD"}, {"formula": "ScAs", "space_group": "Fm-3m", "share_of_atoms": 0.091, "formation_energy_eV_per_atom": -1.593, "structure_is_from": "the Materials Project"}], "energy_above_that_mixture_meV_per_atom": 47}, "notes_on_the_results": {"notes": ["Through its 6 As, Sc1 shares edges with 6 Sc and 8 Rh, and corners with 12 Sc (Sc–As–Sc 137 to 145°) and 4 Rh. Through its 6 As, Sc2 shares faces with 3 Sc, edges with 4 Sc and 6 Rh, and corners with 6 Sc (Sc–As–Sc 137 to 145°) and 8 Rh. Through its 4 As, Rh shares edges with 5 Sc and 3 Rh, and corners with 5 Sc and 10 Rh (Rh–As–Rh 104 to 154°).", "No lower state came from starting with parallel spins."]}, "run_times": {"relaxation_and_ground_state": ["The learned potential PET-MAD, first guess at the structure, which DFT may not use (11 atoms): 15 s on 4 vCPUs (AMD EPYC).", "r²SCAN single point, 5 runs (11 atoms): from 12 s (192 k-points, light settings) to 29 s (192 k-points, spin-polarised, light settings) on 4 vCPUs (AMD EPYC), summing to 1.7 min.", "r²SCAN relaxation (11 atoms, 240 k-points, 6 steps): 12 s on 16 vCPUs (AMD EPYC).", "r²SCAN single point with band energies (11 atoms, 240 k-points, bands at 210 k-points): 17 s on 16 vCPUs (AMD EPYC).", "Together these used 16 vCPU-minutes."]}}